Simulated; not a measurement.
{"material": "amorphous SiO₂/largely crystalline HfO₂ with an oxide layer of 50% Mg and 50% W", "family": "dipole layers between amorphous silica and largely crystalline hafnia", "design": {"dopant": "Mg", "codopant": "W", "share": 50}, "added_cations_1e14_per_cm2": {"Mg": 3.63, "W": 3.63}, "method": "Learned potentials made this structure. NEP89 quenched the two films, and PET-MAD relaxed them, and then, with every mass set to 25 u, melted the middle of the stack at 5000 K, held it at 3200 K for 4.5 ps, cooled it to 1400 K in 9 ps and then to 100 K, and relaxed it. r²SCAN at 500 eV (PAW, Γ point, dipole correction) then relaxed it for up to 12 steps, towards 0.12 eV/Å. Atoms tagged 0 stayed where the potentials put them, and those tagged 2 moved as one body. The undoped stacks' and crystalline oxides' values were calculated beforehand in the DFT code, with the same PAW files. A threshold shift is the vacuum step of a blank, which is the same stack with a layer of HfO₂, less this stack's.", "check_against_measurements": "This method missed its check: for six elements, differences between mean shifts were 0.32 V off, where 0.25 was allowed and predicting no change gives 0.44. That supports a large change's direction, and not its size. The other quantities are unchecked. No measured shift was compared for W.", "limits": "There is no silicon channel, gate metal or fixed charge, and the layer was put at the interface by hand. The potentials have no explicit long-range electrostatics. PET-MAD's energies favour large dipoles more than r²SCAN's do, so it probably exaggerates differences between layers. The slab's free faces can set its gap. The melt's height is fixed by an assumed volume for each oxide, which the added thickness mostly repeats.", "note": "This is one small glass. Its step scatters from glass to glass by 0.6 to 1.2 V, depending on the layer, so only the mean of many is a prediction. A state's shares are as the DFT code divides it among the atoms, and another division would give other shares.", "zero_of_the_shifts": "The blank only adds HfO₂ to HfO₂, which should shift nothing, yet its vacuum step lies 0.26 ± 0.05 V from that of the stack with no layer, for an unknown cause. So the zero of these shifts is unsure by about that much, and those from the blank were mostly more negative than the measured ones. This layer's mean shift is negative from the blank and positive from the stack with no layer, so the calculation doesn't show which way it moves a threshold.", "threshold_shift_of_all_cells_V": {"mean": -0.218, "standard_error": 0.084, "cells": 128, "mean_from_the_stack_with_no_layer": 0.047}, "r2SCAN": {"vacuum_step_hafnia_less_silica_eV": -2.229, "slab_gap_eV": 2.431, "highest_filled_state_shares": {"O": 0.95, "Si": 0.04, "Hf": 0.0, "Mg": 0.01, "W": 0.0}, "lowest_empty_state_shares": {"O": 0.38, "Si": 0.0, "Hf": 0.07, "Mg": 0.0, "W": 0.56}, "threshold_shift_V": 0.658, "largest_force_left_eV_per_angstrom": 0.07, "dopants": {"Mg": {"effective_coordination_number": 4.33, "oxygen_bond_angstrom": 2.025, "share_of_its_oxygens_on_Si": 0.26, "share_of_its_oxygens_on_Hf": 0.63}, "W": {"effective_coordination_number": 4.23, "oxygen_bond_angstrom": 1.82, "share_of_its_oxygens_on_Si": 0.11, "share_of_its_oxygens_on_Hf": 0.63}}, "Si_O_Si_bridges": 45, "oxygens_on_one_Si": 6, "O_O_bonds": 0}, "structure_from_the_learned_potentials": {"cell_angstrom": [10.5, 10.5, 29.0], "elements": "O Si Si O O Si Si O O Si O O O O O O Si Si O O O O O Si O O O O O Si O O Si Si Si O O O O O Si O Si O O Si O Si O O O O O O Si Si Si O Si O Si O O O O O Si Si Si O O O O O O O Hf O O Hf Hf O Hf O Hf O O Hf O O O Hf O O Hf O Hf O O Hf O O O O Hf O O O Hf Hf O O O Hf O Hf O Hf O O O Hf O Hf O Hf O O O Hf O O Hf O O Hf O Hf O O O Hf O O O O Mg Mg O W O O W O O O O O W O O Mg W Mg O O O O", "tags": "011101101001001000001100111100000101100011010011010001100011010011011000122121121211212112122221111211222212211222212111211221121211122122112122111111111111111111111111", "positions_angstrom": [[3.617, 1.126, 7.148], [0.276, 0.808, 11.314], [7.99, 0.691, 11.818], [8.059, 0.63, 10.164], [2.63, 7.328, 5.322], [7.136, 5.469, 11.408], [3.107, 1.379, 11.19], [6.095, 4.151, 5.559], [7.47, 6.218, 12.832], [1.507, 3.139, 5.944], [9.418, 0.23, 5.776], [2.317, 8.552, 9.75], [2.141, 4.634, 5.706], [0.182, 6.115, 5.768], [6.084, 2.761, 9.881], [10.441, 2.784, 5.612], [6.279, 2.517, 5.749], [1.749, 6.162, 6.098], [7.219, 9.412, 6.627], [8.988, 1.961, 7.698], [3.572, 10.346, 11.312], [9.493, 1.244, 12.236], [2.459, 2.173, 5.048], [8.832, 9.543, 6.728], [6.37, 4.153, 12.007], [8.324, 7.83, 10.447], [10.172, 7.676, 12.74], [4.669, 8.104, 10.958], [9.32, 8.074, 6.332], [2.61, 7.685, 8.417], [4.846, 8.746, 6.089], [6.202, 2.205, 7.348], [6.778, 5.261, 6.549], [10.066, 7.462, 14.34], [9.443, 6.507, 6.704], [0.0, 1.29, 9.785], [6.741, 1.633, 12.176], [1.699, 2.822, 7.539], [9.465, 6.393, 8.335], [7.808, 2.2, 5.297], [0.684, 8.097, 11.517], [6.069, 6.12, 10.349], [3.26, 8.761, 5.865], [0.289, 6.977, 10.422], [5.09, 1.649, 5.032], [9.194, 1.832, 6.074], [2.877, 1.655, 9.627], [3.233, 8.798, 11.098], [9.324, 9.931, 8.227], [8.548, 5.271, 10.588], [3.969, 6.852, 8.731], [2.619, 8.9, 7.343], [6.53, 4.688, 8.049], [0.338, 9.678, 11.298], [5.813, 2.738, 11.472], [3.077, 2.262, 8.175], [6.088, 8.315, 6.995], [6.265, 6.781, 6.504], [9.238, 6.643, 9.918], [1.631, 1.508, 11.875], [3.602, 1.123, 5.518], [4.246, 2.383, 11.766], [8.343, 5.433, 6.204], [1.749, 6.509, 7.705], [7.738, 9.876, 12.791], [4.113, 6.011, 16.883], [5.746, 3.326, 8.426], [9.166, 0.874, 8.951], [5.247, 7.317, 9.657], [5.972, 8.356, 8.627], [3.092, 10.142, 5.015], [4.138, 3.494, 8.276], [4.193, 9.744, 20.121], [0.236, 7.93, 21.962], [0.285, 9.681, 23.916], [8.877, 1.203, 18.895], [1.651, 9.679, 22.442], [1.461, 5.789, 16.339], [1.174, 0.708, 18.186], [6.9, 2.672, 22.46], [0.141, 7.747, 19.812], [5.489, 0.927, 21.972], [7.566, 5.218, 14.813], [3.57, 1.164, 18.536], [9.492, 4.423, 23.552], [1.54, 8.07, 18.32], [8.344, 9.677, 23.982], [0.14, 4.623, 19.866], [6.053, 9.34, 15.446], [8.011, 4.422, 22.173], [8.127, 5.83, 16.675], [6.9, 6.173, 22.46], [3.087, 9.677, 23.976], [8.346, 6.176, 23.982], [1.651, 2.678, 22.439], [6.397, 0.968, 18.348], [7.788, 9.978, 18.59], [4.138, 3.144, 19.902], [1.768, 4.439, 18.596], [6.903, 9.674, 22.456], [1.415, 9.661, 20.323], [4.19, 5.887, 19.635], [5.53, 2.672, 23.932], [5.484, 4.422, 21.974], [1.65, 6.179, 22.442], [2.766, 7.93, 22.158], [1.454, 6.21, 20.337], [8.014, 7.924, 22.168], [9.49, 7.925, 23.552], [2.143, 2.604, 17.834], [10.142, 6.315, 18.209], [5.486, 7.918, 21.973], [8.344, 2.672, 23.985], [9.492, 0.926, 23.551], [5.531, 6.171, 23.932], [2.754, 9.739, 18.634], [0.234, 4.428, 21.96], [5.1, 1.112, 19.836], [5.851, 6.222, 15.266], [0.793, 8.232, 15.049], [0.287, 2.678, 23.917], [10.184, 4.91, 16.54], [6.582, 2.765, 20.383], [4.233, 4.426, 23.554], [5.529, 9.675, 23.923], [5.377, 8.018, 19.802], [0.56, 2.995, 16.647], [2.768, 0.927, 22.156], [6.683, 9.626, 20.297], [4.233, 7.926, 23.554], [6.351, 4.447, 18.451], [6.584, 6.125, 20.35], [0.07, 0.75, 19.81], [2.764, 4.431, 22.158], [0.286, 6.176, 23.918], [8.03, 5.981, 18.689], [0.239, 0.932, 21.96], [4.234, 0.925, 23.552], [0.528, 0.629, 15.012], [9.049, 4.086, 18.652], [8.017, 0.925, 22.165], [2.433, 6.28, 17.93], [3.088, 2.678, 23.968], [3.087, 6.18, 23.973], [9.244, 6.238, 20.371], [4.177, 8.206, 18.168], [8.132, 8.03, 12.324], [5.404, 7.61, 16.614], [8.607, 8.204, 14.522], [5.31, 4.498, 19.95], [3.634, 4.743, 14.183], [9.806, 5.954, 14.718], [7.692, 9.809, 15.026], [2.801, 10.034, 13.799], [2.811, 9.888, 16.518], [6.125, 3.758, 15.164], [8.011, 1.038, 14.933], [0.899, 2.632, 20.146], [1.736, 9.844, 15.108], [6.865, 7.859, 18.333], [8.888, 3.757, 15.329], [9.741, 2.061, 15.365], [4.57, 4.643, 15.592], [7.618, 2.676, 18.669], [3.617, 3.389, 16.641], [8.438, 9.638, 16.669], [2.204, 8.044, 12.119], [9.424, 9.338, 19.58]]}, "structure_after_r2SCAN": {"cell_angstrom": [10.5, 10.5, 29.0], "elements": "O Si Si O O Si Si O O Si O O O O O O Si Si O O O O O Si O O O O O Si O O Si Si Si O O O O O Si O Si O O Si O Si O O O O O O Si Si Si O Si O Si O O O O O Si Si Si O O O O O O O Hf O O Hf Hf O Hf O Hf O O Hf O O O Hf O O Hf O Hf O O Hf O O O O Hf O O O Hf Hf O O O Hf O Hf O Hf O O O Hf O Hf O Hf O O O Hf O O Hf O O Hf O Hf O O O Hf O O O O Mg Mg O W O O W O O O O O W O O Mg W Mg O O O O", "tags": "011101101001001000001100111100000101100011010011010001100011010011011000122121121211212112122221111211222212211222212111211221121211122122112122111111111111111111111111", "positions_angstrom": [[3.617, 1.126, 7.148], [0.292, 0.928, 11.259], [8.009, 0.844, 11.78], [8.057, 0.692, 10.144], [2.63, 7.328, 5.322], [7.106, 5.568, 11.419], [3.12, 1.424, 11.193], [6.095, 4.151, 5.559], [7.37, 6.407, 12.812], [1.507, 3.139, 5.944], [9.418, 0.23, 5.776], [2.32, 8.556, 9.752], [2.141, 4.634, 5.706], [0.182, 6.115, 5.768], [6.089, 2.815, 9.894], [10.441, 2.784, 5.612], [6.279, 2.517, 5.749], [1.749, 6.162, 6.098], [7.219, 9.412, 6.627], [8.988, 1.961, 7.698], [3.557, 10.38, 11.354], [9.514, 1.366, 12.181], [2.459, 2.173, 5.048], [8.832, 9.543, 6.728], [6.317, 4.272, 12.015], [8.3, 7.907, 10.392], [10.055, 7.956, 12.742], [4.642, 8.131, 10.963], [9.32, 8.074, 6.332], [2.61, 7.685, 8.417], [4.846, 8.746, 6.089], [6.202, 2.205, 7.348], [6.778, 5.261, 6.549], [9.922, 7.807, 14.343], [9.443, 6.507, 6.704], [0.006, 1.36, 9.726], [6.785, 1.792, 12.175], [1.699, 2.822, 7.539], [9.465, 6.393, 8.335], [7.808, 2.2, 5.297], [0.637, 8.228, 11.53], [6.063, 6.167, 10.325], [3.26, 8.761, 5.865], [0.249, 7.059, 10.482], [5.09, 1.649, 5.032], [9.194, 1.832, 6.074], [2.921, 1.629, 9.617], [3.207, 8.838, 11.108], [9.324, 9.931, 8.227], [8.539, 5.359, 10.648], [3.969, 6.852, 8.731], [2.619, 8.9, 7.343], [6.53, 4.688, 8.049], [0.368, 9.804, 11.234], [5.802, 2.844, 11.475], [3.077, 2.262, 8.175], [6.088, 8.315, 6.995], [6.265, 6.781, 6.504], [9.225, 6.704, 9.916], [1.632, 1.639, 11.819], [3.602, 1.123, 5.518], [4.253, 2.434, 11.777], [8.343, 5.433, 6.204], [1.749, 6.509, 7.705], [7.712, 10.055, 12.771], [3.913, 6.562, 16.859], [5.746, 3.326, 8.426], [9.173, 0.887, 8.932], [5.224, 7.35, 9.656], [5.972, 8.356, 8.627], [3.092, 10.142, 5.015], [4.138, 3.494, 8.276], [3.953, 10.295, 20.095], [-0.034, 8.522, 21.926], [0.015, 10.273, 23.881], [8.67, 1.763, 18.753], [1.381, 10.272, 22.406], [1.282, 6.371, 16.336], [0.971, 1.267, 18.169], [6.63, 3.265, 22.424], [-0.1, 8.332, 19.782], [5.218, 1.52, 21.936], [7.393, 5.642, 14.863], [3.382, 1.691, 18.493], [9.222, 5.016, 23.516], [1.27, 8.652, 18.271], [8.074, 10.269, 23.946], [-0.081, 5.21, 19.838], [5.907, 9.777, 15.338], [7.741, 5.015, 22.138], [8.016, 6.359, 16.684], [6.63, 6.766, 22.424], [2.816, 10.27, 23.94], [8.076, 6.769, 23.946], [1.381, 3.271, 22.403], [6.18, 1.511, 18.285], [7.576, 10.524, 18.513], [3.882, 3.709, 19.821], [1.557, 5.032, 18.586], [6.633, 10.267, 22.42], [1.162, 10.239, 20.293], [3.932, 6.436, 19.637], [5.26, 3.265, 23.896], [5.214, 5.014, 21.938], [1.38, 6.772, 22.406], [2.496, 8.522, 22.122], [1.221, 6.823, 20.322], [7.744, 8.517, 22.132], [9.22, 8.518, 23.516], [1.97, 3.172, 17.888], [9.974, 6.791, 18.232], [5.216, 8.51, 21.937], [8.074, 3.265, 23.949], [9.222, 1.518, 23.515], [5.26, 6.763, 23.897], [2.513, 10.293, 18.61], [-0.036, 5.02, 21.924], [4.903, 1.637, 19.785], [5.717, 6.696, 15.3], [0.56, 8.704, 15.055], [0.017, 3.271, 23.882], [10.042, 5.415, 16.558], [6.336, 3.337, 20.335], [3.963, 5.019, 23.518], [5.259, 10.267, 23.887], [5.144, 8.585, 19.769], [0.414, 3.525, 16.674], [2.498, 1.519, 22.12], [6.434, 10.23, 20.24], [3.963, 8.518, 23.518], [6.09, 5.017, 18.396], [6.34, 6.684, 20.316], [-0.175, 1.324, 19.754], [2.494, 5.024, 22.122], [0.016, 6.769, 23.882], [7.814, 6.518, 18.67], [-0.031, 1.525, 21.924], [3.964, 1.518, 23.516], [0.38, 1.124, 15.061], [8.782, 4.63, 18.758], [7.747, 1.517, 22.129], [2.237, 6.877, 17.922], [2.817, 3.27, 23.933], [2.817, 6.772, 23.937], [8.996, 6.863, 20.34], [3.899, 8.695, 18.179], [8.022, 8.206, 12.243], [5.207, 8.127, 16.586], [8.434, 8.463, 14.564], [5.058, 5.056, 19.904], [3.445, 5.287, 14.195], [9.704, 6.279, 14.697], [7.576, 10.153, 14.949], [2.557, 10.433, 13.768], [2.647, 10.358, 16.5], [5.906, 4.245, 15.167], [7.952, 1.366, 14.82], [0.694, 3.203, 20.105], [1.535, 10.294, 15.113], [6.61, 8.415, 18.294], [8.637, 4.165, 15.514], [9.57, 2.506, 15.473], [4.372, 5.162, 15.607], [7.378, 3.228, 18.595], [3.426, 3.934, 16.677], [8.258, 10.039, 16.642], [2.151, 8.151, 12.154], [9.177, 9.932, 19.565]]}, "run_times": ["melt and quench of 2 cells with the learned potential PET-MAD, 64 runs (168 atoms): 2,163 to 6,279 s each on 4 vCPUs (AMD EPYC, Intel Xeon).", "r²SCAN relaxation, 128 runs (168 atoms): 108 to 1,215 s each on 16 vCPUs (AMD EPYC, Intel Xeon).", "HSE06 single point, 4 runs (168 atoms): 489 to 774 s each on 16 vCPUs (AMD EPYC)."]}